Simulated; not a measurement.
{"formula": "KCoF3", "space_group": "Pm-3m", "property": "the elastic constants, and the bulk, shear and Young's moduli, in a hybrid", "method": {"name": "small strains in a hybrid, starting from the crystal as relaxed in r²SCAN0", "program": "dft", "run_in": "r²SCAN0", "as_run": ["There are no reliable elastic constants in r²SCAN0. A cell loses over half of its gap, as it does where the electrons end in another state."], "in_general": "The crystal is strained slightly along each independent direction, in the hybrid that relaxed it and its own magnetic order. Each cell's atoms are relaxed on a coarse k-mesh, and r²SCAN's change of stress on a fine one corrects for that, except in a magnetic or correlated insulator, or where a strain nearly closes r²SCAN's gap. The moduli are Hill's means at 0 K. The DFT code relaxes the crystal and each strained cell's atoms, and gives the stresses. Our own scripts combine them and fit the constants."}, "caution": "Some of these results are doubtful; see the notes after them.", "structure": {"cell": {"a": 4.042}, "sites": [["K", "1a", 0, 0, 0], ["Co", "1b", 0.5, 0.5, 0.5], ["F", "3c", 0, 0.5, 0.5]], "relaxed_in": "r²SCAN0", "starting_structure": "a measured one from the Crystallography Open Database"}, "values": {"bulk_modulus_in_GPa": null, "shear_modulus_in_GPa": null, "Young's_modulus_in_GPa": null}, "notes_on_the_results": {"notes": ["There are no reliable elastic constants in r²SCAN0. A cell loses over half of its gap, as it does where the electrons end in another state.", "A linear fit to the stresses all the same gives, in GPa, C₁₁ = 153, C₁₂ = 51.0, C₄₄ = 39.2 (atoms relaxed under strains of about 1%, averaged over magnetic domains). Hill's mean of those gives a bulk modulus of 85.1 GPa and a shear modulus of 43.6 GPa. These numbers may be far off, and don't count as results."]}, "run_times": {"this_calculation": ["r²SCAN0 relaxation in a fixed cell for the elastic constants, 5 runs (10 atoms, 108 k-points, spin-polarised): from 2.9 min to 8.1 min (both of those: 1 step) on 16 vCPUs, summing to 26 min."]}}